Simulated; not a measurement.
{"title": "AsH₂C(CH₃)₃(g) + Cl* → AsHC(CH₃)₃* + HCl(g), at a surface Ga atom on GaAs(001)-c(4×4)α", "sort": "exchange with a surface group", "process": "epitaxy on GaAs from the vapour, or its doping, pretreatment or contamination", "equation": "AsH₂C(CH₃)₃(g) + Cl* → AsHC(CH₃)₃* + HCl(g)", "surface": "GaAs(001)-c(4×4)α: blocks of three Ga–As dimers on a whole layer of As. It is clean but for the reacting site. The site is the two atoms of one dimer (Ga and As), of which the first bears Cl and the second H. The step takes place at the first of those two atoms. That dimer is the middle one of its block. In the equation, * marks a group on the surface.", "molecules": ["tert-butylarsine"], "series": [{"series": "exchange with a surface group, as the reaction changes (crystal: GaAs; face: (001)-c(4×4)α; cover of the other sites: none; other atom's group: H; at a surface Ga atom)", "what_changes": "the reaction", "here": "AsH₂C(CH₃)₃(g) + Cl* → AsHC(CH₃)₃* + HCl(g)"}, {"series": "exchange with a surface group, as the face changes (reaction: AsH₂C(CH₃)₃(g) + Cl* → AsHC(CH₃)₃* + HCl(g); crystal: GaAs; cover of the other sites: none; other atom's group: H; at a surface Ga atom)", "what_changes": "the face", "here": "(001)-c(4×4)α"}], "method": {"slab": "The slab has 8 atomic layers, and was built at the bulk's r²SCAN+rVV10 lattice constants. Its lowest two layers are held, as is the underside's ending of H on three dangling bonds in four. The top's reconstruction and cover were chosen, and weren't tested against others. For this record DFT relaxed all but the 28 held atoms of the slab's 76 (Ga₂₇As₃₅H₁₃Cl), in a periodic cell of 11.30 by 11.30 Å at 90° (1.28 nm²) that is 27.5 Å high.", "dft": "Plane-wave PAW DFT in our DFT code, with a cutoff of 510 eV (around which the plane waves fade out), a 2×2 mesh of k-points shifted from Γ by 0.5 and 0.5 of a step, Gaussian smearing of 0.02 eV and a dipole correction. Each gas is one molecule in a box, at the same cutoff. Structures were converged on r²SCAN+rVV10's own forces, to 0.03 eV/Å unless a doubt says otherwise, by our optimiser, in which a learned potential only chooses the next point. Each energy is then a single point with a search for lower electronic states, magnetic ones included. The values in HSE06-D3(BJ), rev-vdW-DF2 and RPBE are such single points on r²SCAN+rVV10's structures, and not those methods' own minima or saddles. RPBE has no dispersion term, so can put a state that dispersion binds, as it does a large adsorbed molecule, far too high.", "search": "Paths were searched with the potential PET-MAD (PET-MAD-S 1.6, learned from r²SCAN without spin), with D3(BJ) added. From 1 choice of reacting atoms it relaxed 112 poses with the bonds half made, tried to climb from 16 of them to saddles, and drove the bonds from 10 other starts, and found 23 paths, repeats included. 6 of the lowest paths were then tried in DFT. The record gives one that runs downhill from the gas if there is one, and otherwise the lowest, preferring those without side reactions. Each saddle has a negative curvature in DFT, and was followed down on both sides. A lower path, or another reaction altogether, may exist. Any barrier between the gas and the path's start wasn't searched for in DFT.", "zero_point_terms": "They are harmonic, from the vibrations of 10 atoms at and around the reacting bonds, with all the others held. Each is for r²SCAN+rVV10's own states, and needn't suit a method whose value is between others. None is given for a value whose free molecule isn't wholly among those atoms.", "warnings": "The optimiser's points go through the program's interface for dynamics, which can warn of a trajectory's energy whenever the search jumps to an unrelated structure. A real change of electronic state at a given structure shows against its single point, and is then listed as a doubt."}, "known_errors": ["This sort of step hasn't been checked against measurements. Where 17 of our saddles' energies from the gas were set against experiments, mostly for small molecules on silicon and metals, r²SCAN+rVV10 was off by 0.38 eV on average (70% of their mean size), and too low in 16. On the same structures the error was 0.30 eV (55%) in rev-vdW-DF2, 0.28 eV (51%) in RPBE.", "In 94 random steps of this kind, a second search with two to four times the tries found a path more than 0.1 eV lower, or one with no barrier, in 6, where barriers averaged 1.0 eV. Six slower ones hadn't ended, and neither search can find a mechanism that wasn't among its routes.", "On our structures, mostly of non-metals, VASP's single points repeated 133 of r²SCAN+rVV10's barriers to 0.008 eV on average (1% of their mean size), and 159 reaction energies to 0.012 eV (1%). A finer k-mesh moved such values by under 0.01 eV on average (under 1%), and by 0.17 eV at most.", "Energies are electronic ones, extrapolated to no smearing, with no zero-point, thermal or entropy terms and no spin–orbit coupling. They hold for this slab and coverage, and the slab's size wasn't varied for this case."], "doubts": ["Some of these results are doubtful; see the notes after them."], "reacting_bonds": {"site_and_mechanism": "the molecule's H atom bonds to the surface group's Cl atom, and the rest of the molecule stays on the surface", "bonds_to_form": ["H91–Cl76"], "bonds_to_break": ["As77–H91"], "pairs_that_the_search_drew_together": ["As77–Ga4"], "bonds_free_to_break_or_stay": ["Ga4–Cl76"]}, "outcome": "One saddle was found on the path. After that the atoms had to be dragged into the product's bonding, and fell out of it when they were let go, so the path's end is no minimum.", "values": [{"quantity": "barrier", "definition": "The energy of the saddle less that of the adsorbed complex. The path itself starts 0.26 eV above the latter, and no barrier between those two was calculated.", "eV": {"r²SCAN+rVV10": 1.72, "HSE06-D3(BJ)": 1.78, "rev-vdW-DF2": 1.51, "RPBE": 1.64}, "agreement": "The slab's 3 methods with dispersion span 0.27 eV, or 16% of r²SCAN+rVV10's value.", "zero_point_term_to_add_eV": {"r²SCAN+rVV10": -0.1}}, {"quantity": "saddle's energy from the gas", "definition": "The energy of the saddle less that of the reactants apart. It's negative where the saddle lies below the gas's level.", "eV": {"r²SCAN+rVV10": 0.61, "HSE06-D3(BJ)": 0.45, "rev-vdW-DF2": 0.6, "RPBE": 1.53}, "agreement": "The slab's 3 methods with dispersion agree on the sign, and span 0.16 eV, or 26% of r²SCAN+rVV10's value. RPBE, without dispersion, has the same sign as r²SCAN+rVV10."}, {"quantity": "adsorption energy", "definition": "The energy of the adsorbed complex less that of the reactants apart. It's negative where the gas binds, before it reacts. Only places near the reacting sites were searched.", "eV": {"r²SCAN+rVV10": -1.11, "HSE06-D3(BJ)": -1.32, "rev-vdW-DF2": -0.91, "RPBE": -0.11}, "agreement": "The slab's 3 methods with dispersion agree on the sign, and span 0.41 eV, or 37% of r²SCAN+rVV10's value. RPBE, without dispersion, has the same sign as r²SCAN+rVV10."}, {"quantity": "reaction energy", "definition": "The energy of the products apart less that of the reactants apart. It's negative where the step releases energy. The surface after was relaxed from this path's end, and may not be in its lowest form.", "eV": {"r²SCAN+rVV10": 0.29, "HSE06-D3(BJ)": 0.11, "rev-vdW-DF2": 0.25, "RPBE": 0.67}, "agreement": "The slab's 3 methods with dispersion agree on the sign, and span 0.18 eV, or 62% of r²SCAN+rVV10's value. RPBE, without dispersion, has the same sign as r²SCAN+rVV10."}, {"quantity": "reaction energy to the lowest product found", "definition": "The same equation's energy, to the lowest product of a separate search over sites and conformers, which a learned potential proposed and DFT relaxed. No path to that product was calculated. This case's series take this value. In it Ga4 is bonded to As77, As10, As11 and As6; As77 is bonded to H92, C78 and Ga4. It's the lower of the two in r²SCAN+rVV10, but in RPBE the product of the plain reaction energy lies lower.", "eV": {"r²SCAN+rVV10": 0.23, "HSE06-D3(BJ)": 0.04, "rev-vdW-DF2": 0.2, "RPBE": 0.71}, "agreement": "The slab's 3 methods with dispersion agree on the sign, and span 0.19 eV, or 83% of r²SCAN+rVV10's value. RPBE, without dispersion, has the same sign as r²SCAN+rVV10."}], "rate_constants": {"about": "log₁₀ of rates in s⁻¹ over one saddle at one site, by harmonic transition-state theory. Each takes its method's energies, and r²SCAN+rVV10's quantum vibrations of the atoms that the zero-point terms cover, with those under 50 cm⁻¹ raised to that. The spread is that of the methods with dispersion. It isn't the whole error, since tunnelling, other paths, anharmonic motion and the other atoms' entropy are left out. None is given where a barrier is too low for the theory, or from a molecule that the method binds by under 3kT. They haven't been checked against measurements, and aren't rates of growth or etching.", "tables": [{"of": "From the adsorbed complex over the saddle. The molecule can desorb instead, so this doesn't rank gases by how readily they react.", "rates": [{"celsius": 400, "log10_per_second": {"r²SCAN+rVV10": 0.9, "HSE06-D3(BJ)": 0.5, "rev-vdW-DF2": 2.5, "RPBE": null}, "spread_in_decades": 2.0}, {"celsius": 550, "log10_per_second": {"r²SCAN+rVV10": 3.2, "HSE06-D3(BJ)": 2.8, "rev-vdW-DF2": 4.4, "RPBE": null}, "spread_in_decades": 1.6}, {"celsius": 700, "log10_per_second": {"r²SCAN+rVV10": 4.7, "HSE06-D3(BJ)": 4.4, "rev-vdW-DF2": 5.8, "RPBE": null}, "spread_in_decades": 1.4}]}]}, "notes": ["Where two minima follow each other on the path, the saddle between them wasn't located. They can differ in conformation or in bonding."], "states": {"about": "All of these are r²SCAN+rVV10's, unless a key names another method. An atom's number is its place in the cell, and a bonded neighbour is any atom within about 1.3 times the sum of the covalent radii, which at a saddle can be a mere contact. Energies count from the surface before the step, with any arriving gas far away. An imaginary wavenumber is from DFT's curvature along a direction that the optimiser's model gave, so its size is a lower limit. Stiff vibrations are the harmonic ones above 1300 cm⁻¹, of the atoms around the reacting bonds alone. Bader's charges are left out where their basins were doubtful, and on a slab with covalent bonds between like atoms, where their signs can mislead. Löwdin's are on another scale, and are too positive by the electrons that their orbitals miss, as their mean shows. A slab's gap and edges are those of the whole thin slab at its k-points, surface states and underside included, so they aren't the material's own. Those points omit Γ, so they can overstate even the slab's gap, and serve only to compare states. Where a molecule has no bound empty level, its LUMO is a state of its box. The dipole is the whole cell's, and is positive where its positive end is on top.", "in_order": [{"state": "the surface before the step", "is": "a minimum", "lengths_Å": {"Ga4–Cl76": 2.16}, "stiff_vibrations_per_cm": [2181], "bonded_neighbours_Å": {"Ga4": "Cl76 2.16, As11 2.43, As10 2.43, As6 2.59", "Cl76": "Ga4 2.16"}, "loewdin_charges_e": {"Ga4": 0.31, "Cl76": -0.27, "mean of all atoms": 0.03}, "gap_eV": {"r²SCAN+rVV10": 1.05, "HSE06-D3(BJ)": 1.5}, "band_edges_from_the_vacuum_eV": {"r²SCAN+rVV10": {"highest_filled": -5.29, "lowest_empty": -4.25}, "HSE06-D3(BJ)": {"highest_filled": -5.51, "lowest_empty": -4.01}}, "dipole_e_Å": -0.41}, {"state": "the arriving gas", "is": "a molecule of AsC₄H₁₁", "lengths_Å": {"As77–H91": 1.52}, "stiff_vibrations_per_cm": [2159, 2173], "bonded_neighbours_Å": {"As77": "H92 1.52, H91 1.52, C78 2.01", "H91": "As77 1.52"}, "loewdin_charges_e": {"As77": 0.2, "H91": 0.0, "mean of all atoms": 0.03}, "homo_lumo_gap_eV": {"r²SCAN+rVV10": 5.76, "HSE06-D3(BJ)": 5.99}}, {"state": "the adsorbed complex", "is": "a minimum off the path, the lowest that was found with the gas whole, which may lie at another site", "energy_eV": -1.11, "lengths_Å": {"As77–H91": 1.5, "As77–Ga2": 2.56, "As77–As3": 3.69}, "stiff_vibrations_per_cm": [2164, 2219, 2246], "bonded_neighbours_Å": {"Ga2": "As8 2.42, As10 2.44, As3 2.54, As77 2.56", "As3": "As9 2.46, As12 2.48, Ga2 2.54", "As77": "H91 1.50, H92 1.51, C78 1.99, Ga2 2.56", "H91": "As77 1.50"}, "loewdin_charges_e": {"Ga2": 0.05, "As3": -0.04, "As77": 0.47, "H91": 0.04, "mean of all atoms": 0.03}, "gap_eV": {"r²SCAN+rVV10": 1.04, "HSE06-D3(BJ)": 1.5}, "dipole_e_Å": 0.29, "other_bonds_since_the_reactants": "Ga2–As77 formed"}, {"state": "the path's start", "is": "a minimum", "energy_eV": -0.85, "lengths_Å": {"H91–Cl76": 3.71, "As77–H91": 1.51, "As77–Ga4": 2.52, "Ga4–Cl76": 2.2}, "other_bonds_since_the_reactants": "Ga4–As6 parted"}, {"state": "the saddle", "is": "a saddle", "energy_eV": 0.61, "lengths_Å": {"H91–Cl76": 1.49, "As77–H91": 1.86, "As77–Ga4": 2.44, "Ga4–Cl76": 2.59}, "angles_deg": {"As77–H91–Cl76": 136, "Ga4–Cl76–H91": 72}, "imaginary_wavenumber_per_cm": 437, "stiff_vibrations_per_cm": [2099, 2165], "bonded_neighbours_Å": {"Ga4": "As11 2.41, As10 2.41, As77 2.44, Cl76 2.59", "Cl76": "H91 1.49, Ga4 2.59", "As77": "H92 1.51, H91 1.86, C78 2.01, Ga4 2.44", "H91": "Cl76 1.49, As77 1.86"}, "loewdin_charges_e": {"Ga4": 0.23, "Cl76": -0.18, "As77": 0.19, "H91": 0.17, "mean of all atoms": 0.03}, "gap_eV": {"r²SCAN+rVV10": 1.22, "HSE06-D3(BJ)": 1.67}, "dipole_e_Å": 0.21, "other_bonds_since_the_reactants": "Ga4–As6 parted"}, {"state": "intermediate 1", "is": "a minimum", "energy_eV": -0.65, "lengths_Å": {"H91–Cl76": 2.69, "As77–H91": 1.5, "As77–Ga4": 2.5, "Ga4–Cl76": 4.4}, "other_bonds_since_the_reactants": "Ga2–Cl76 formed"}, {"state": "the path's end", "is": "no minimum, but the point to which the atoms were dragged", "energy_eV": 0.15, "lengths_Å": {"H91–Cl76": 1.29, "As77–H91": 3.01, "As77–Ga4": 2.43, "Ga4–Cl76": 5.96}}, {"state": "the surface after the step", "is": "a minimum", "lengths_Å": {"As77–Ga4": 2.42}, "stiff_vibrations_per_cm": [2148, 2164], "bonded_neighbours_Å": {"Ga4": "As77 2.42, As11 2.45, As10 2.45, As6 2.65", "As77": "H92 1.52, C78 2.02, Ga4 2.42"}, "loewdin_charges_e": {"Ga4": 0.1, "As77": 0.11, "mean of all atoms": 0.03}, "gap_eV": {"r²SCAN+rVV10": 1.05, "HSE06-D3(BJ)": 1.5}, "band_edges_from_the_vacuum_eV": {"r²SCAN+rVV10": {"highest_filled": -4.67, "lowest_empty": -3.62}, "HSE06-D3(BJ)": {"highest_filled": -4.9, "lowest_empty": -3.39}}, "dipole_e_Å": 0.03}, {"state": "the leaving gas", "is": "a molecule of HCl", "lengths_Å": {"H91–Cl76": 1.28}, "stiff_vibrations_per_cm": [2968], "bonded_neighbours_Å": {"Cl76": "H91 1.28", "H91": "Cl76 1.28"}, "loewdin_charges_e": {"Cl76": -0.19, "H91": 0.28, "mean of all atoms": 0.05}, "homo_lumo_gap_eV": {"r²SCAN+rVV10": 7.77, "HSE06-D3(BJ)": 8.29}}]}, "structures": {"about": "Positions in Å of the reacting groups and the atoms that hold them, with the vacuum along +z. The slab is periodic in its plane, so two bonded atoms may be printed a cell apart. The minima and saddles are r²SCAN+rVV10's.", "the path's start": "Ga4 5.70 5.70 16.78; As6 8.74 8.75 16.79; As10 7.09 4.28 15.40; As11 4.29 7.10 15.41; Cl76 6.67 6.67 18.50; As77 4.25 4.24 18.24; C78 3.15 5.18 19.62; C79 1.94 4.30 19.92; H80 1.32 4.80 20.67; H81 1.33 4.14 19.03; H82 2.24 3.33 20.31; C83 4.01 5.39 20.86; H84 3.42 5.94 21.60; H85 4.30 4.44 21.31; H86 4.90 5.97 20.65; C87 2.72 6.52 19.03; H88 2.07 7.04 19.75; H89 3.58 7.16 18.83; H90 2.15 6.40 18.10; H91 5.13 3.35 19.08; H92 3.33 3.24 17.63", "the saddle": "Ga4 5.53 5.52 16.74; As6 8.63 8.66 16.78; As10 7.10 4.28 15.38; As11 4.32 7.13 15.42; Cl76 7.05 6.34 18.67; As77 4.72 4.27 18.67; C78 3.12 5.09 19.57; C79 2.01 4.06 19.59; H80 1.13 4.48 20.09; H81 1.71 3.76 18.59; H82 2.30 3.16 20.14; C83 3.57 5.43 20.99; H84 2.73 5.88 21.53; H85 3.90 4.55 21.54; H86 4.39 6.16 20.99; C87 2.70 6.35 18.84; H88 1.84 6.80 19.35; H89 3.50 7.10 18.82; H90 2.39 6.14 17.81; H91 6.30 5.14 19.14; H92 4.22 2.94 18.14", "the surface after the step": "Ga4 6.14 6.14 16.78; As6 8.00 8.01 16.48; As10 7.12 4.36 15.41; As11 4.36 7.12 15.40; As77 6.08 5.59 19.13; C78 4.35 6.44 19.76; C79 4.21 6.03 21.22; H80 3.30 6.48 21.64; H81 4.12 4.95 21.33; H82 5.06 6.37 21.82; C83 4.52 7.95 19.64; H84 3.64 8.45 20.04; H85 5.39 8.31 20.19; H86 4.63 8.26 18.59; C87 3.14 5.96 18.97; H88 2.23 6.43 19.36; H89 3.21 6.22 17.91; H90 3.01 4.88 19.03; H92 5.48 4.24 18.78"}, "notes_on_the_results": {"doubts": ["In the adsorbed complex, from which the barrier counts, the gas is bonded to Ga2 and not to the reacting site. It binds there by 1.11 eV in r²SCAN+rVV10, so much of that value may be its release, and not the reaction's own barrier."]}, "run_times": ["relaxations with the learned potential PET-MAD and D3(BJ) (76 atoms): 27 s on 8 vCPUs (AMD EPYC).", "search for the step's paths with the learned potential PET-MAD and D3(BJ), 2 runs (92 atoms): 1,527 to 1,617 s each on 16 vCPUs (AMD EPYC, Intel Xeon).", "r²SCAN+rVV10 relaxation in our DFT code, with the learned potential PET-MAD choosing the steps, 23 runs (76 to 92 atoms): 80 to 977 s each on 16 vCPUs (AMD EPYC, Intel Xeon).", "r²SCAN+rVV10 single point in our DFT code, with a search for lower electronic states, 29 runs (76 to 92 atoms): 140 to 1,009 s each on 16 vCPUs (AMD EPYC, AMD EPYC 9755, Intel Xeon).", "r²SCAN+rVV10 relaxation of a molecule in our DFT code, with the learned potential PET-MAD choosing the steps, 3 runs (2 to 16 atoms): 17 to 46 s each on 8 vCPUs (AMD EPYC, Intel Xeon).", "r²SCAN+rVV10 single point of a molecule in our DFT code, with a search for lower electronic states, 3 runs (2 to 16 atoms): 20 to 98 s each on 8 vCPUs (AMD EPYC, Intel Xeon).", "r²SCAN+rVV10 search for saddles and their ends in our DFT code, with the learned potential PET-MAD choosing the steps, 2 runs (92 atoms): 1,997 to 10,788 s each on 16 vCPUs (AMD EPYC, Intel Xeon).", "search for the lowest product with the learned potential PET-MAD and D3(BJ), 2 runs (92 atoms): 325 to 343 s each on 16 vCPUs (Intel Xeon).", "rev-vdW-DF2 single point in our DFT code, with a search for lower electronic states, 4 runs (76 to 90 atoms): 184 to 403 s each on 16 vCPUs (AMD EPYC, Intel Xeon).", "RPBE single point in our DFT code, with a search for lower electronic states, 4 runs (76 to 90 atoms): 113 to 999 s each on 16 vCPUs (AMD EPYC, Intel Xeon).", "HSE06-D3(BJ) single point in our DFT code, with a search for lower electronic states, 3 runs (76 to 90 atoms): 28 to 36 s each on one H100.", "rev-vdW-DF2 single point of a molecule in our DFT code, with a search for lower electronic states, 3 runs (2 to 16 atoms): 15 to 61 s each on 8 vCPUs (AMD EPYC, Intel Xeon).", "RPBE single point of a molecule in our DFT code, with a search for lower electronic states, 3 runs (2 to 16 atoms): 8 to 19 s each on 8 vCPUs (AMD EPYC, Intel Xeon).", "HSE06-D3(BJ) single point of a molecule in our DFT code, with a search for lower electronic states, 3 runs (2 to 16 atoms): 15 to 53 s each on 8 vCPUs (AMD EPYC, Intel Xeon).", "rev-vdW-DF2 single points on 3 structures in our DFT code, with a search for lower electronic states (92 atoms): 420 s on 16 vCPUs (AMD EPYC).", "RPBE single points on 3 structures in our DFT code, with a search for lower electronic states (92 atoms): 885 s on 16 vCPUs (Intel Xeon).", "HSE06-D3(BJ) single points on 3 structures in our DFT code, with a search for lower electronic states (92 atoms): 81 s on one H100.", "r²SCAN+rVV10 force constants by finite differences in our DFT code, 7 runs (76 to 92 atoms): 798 to 1,844 s each on 16 vCPUs (AMD EPYC, AMD EPYC 9755, Intel Xeon, Intel Xeon 6975P-C).", "r²SCAN+rVV10 force constants by finite differences in our DFT code, 3 runs (2 to 16 atoms): 35 to 82 s each on 8 vCPUs (AMD EPYC, Intel Xeon).", "HSE06-D3(BJ) single point in our DFT code, with a search for lower electronic states (76 atoms): 728 s on 16 vCPUs (AMD EPYC).", "rev-vdW-DF2 single points on 2 structures in our DFT code, with a search for lower electronic states (92 atoms): 489 s on 16 vCPUs (Intel Xeon).", "RPBE single points on 2 structures in our DFT code, with a search for lower electronic states (92 atoms): 791 s on 16 vCPUs (Intel Xeon).", "HSE06-D3(BJ) single points on 2 structures in our DFT code, with a search for lower electronic states (92 atoms): 69 s on one H100."]}